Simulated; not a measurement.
{"formula": "CaPt2Au4", "space_group": "I4/mmm", "property": "orbital make-up of the electronic states", "method": {"name": "r²SCAN, with Löwdin's projections of the states", "program": "our DFT code", "known_error": "In our tests on 61 crystals, our DFT code and VASP agreed within 0.05 eV on a centre and 1 point on a share nine times in ten, but another choice of orbitals often changes a share by 10 to 60% of itself, and typically moves a centre by 0.1 eV, or by 0.3 for an early metal's d and 0.7 for a metal's p."}, "notes": ["Our DFT code projects the states on free atoms' orbitals, made orthogonal by Löwdin's method, and our own script averages over energy, so counts and shares are approximate.", "A shell's centre is the mean energy of the middle 80% of its filled states, over all its element's atoms, and its marks are the means around their 10% and 90% points. Its count includes its share of the bonds, so a formally empty shell has one too.", "Energies are from the Fermi level, and states are counted down to −12 eV. A shell may have gaps between its marks, so its centre is a mean and needn't be a level. Weight in a distant band can pull a mark far out, and the centre too.", "Densities of states are of both spins, and are converged to about 5%, except beside narrow peaks and in dips. Those at the Fermi level are averaged over about 0.1 eV, so beside a steep edge they take in its tail.", "The rest of the states lies in shells that aren't named, such as most elements' outer s, or in no orbital, as between the atoms. Most metals' empty p shells aren't projected on, so their neighbours' counts and shares take in part of that weight.", "The empty d shell of Ca is projected on for the shares, and not for the counts.", "The d shell of Ca is wide enough to take in part of the neighbours' states, so its weight at the Fermi level can be too high.", "These states are calculated without spin–orbit coupling, which would split Au 5d and Pt 5d."], "structure": {"cell": {"a": 6.896, "c": 5.461}, "sites": [["Ca", "2a", 0, 0, 0], ["Pt", "4d", 0, 0.5, 0.25], ["Au", "8h", 0.2978, 0.2978, 0]], "relaxed_in": "r²SCAN", "starting_structure": "a calculated one from the Alexandria database"}, "values": {"filled_shells": {"Pt 5d": {"electrons_per_atom": 9.2, "centre_eV": -2.72, "lower_mark_eV": -5.7, "upper_mark_eV": -0.7}, "Au 5d": {"electrons_per_atom": 9.8, "centre_eV": -4.42, "lower_mark_eV": -6.0, "upper_mark_eV": -2.2}}, "states_at_the_fermi_level_per_eV_per_atom": 0.38, "mean_states_per_eV_per_atom_in_ranges_from_the_fermi_level": {"−1.5 to 0 eV": 0.72, "−0.3 to 0 eV": 0.48, "0 to 0.3 eV": 0.28, "0 to 1.5 eV": 0.35}, "shares_at_the_fermi_level_percent": {"Pt 5d": 43, "Au 5d": 17, "Ca 3d": 7, "the rest": 33}, "states_at_the_fermi_level_per_eV_per_atom_of_its_element": {"Ca 3d": 0.18, "Pt 5d": 0.58, "Au 5d": 0.11}}, "ground_state": {"method": "r²SCAN", "program": "our DFT code", "energy_above_hull_meV_per_atom": 39, "magnetic_order": "none"}, "notes_on_the_results": {"notes": ["Within 1.5 eV of the Fermi level the density of states, per eV and atom and averaged over about 0.1 eV, is highest (0.94) at the lower end of that range. Within 1.5 eV of the Fermi level it is lowest (0.22) at +0.40 eV."]}, "run_times": {"this_property": ["Our DFT code, r²SCAN single point with density of states, 2 runs (7 atoms, 8×8×8 k-mesh, 15×15×15 k-mesh for the density of states): 15 s each on 16 vCPUs (AMD EPYC).", "Of these, the runs added for the analysis of the shells (methods run: r²SCAN) used 4.0 vCPU-minutes.", "Of these, the runs added for the analysis of the Fermi level (methods run: r²SCAN) used 4.0 vCPU-minutes.", "A calculation may also rest on runs that weren't added for it."]}}